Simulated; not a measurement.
{"formula": "Co2FeSi", "space_group": "Fm-3m", "property": "relaxed structure and ground state", "method": {"name": "r²SCAN+D3", "program": "dft", "in_general": "The crystal is relaxed with density functional theory in a plane-wave PAW code, using r²SCAN+D3, with spin. That is r²SCAN, a meta-GGA functional, with the D3(BJ) correction for dispersion forces. DFT starts from a learned potential's guess (PET-MAD or PET-OMat) where that lies near the starting structure, and from the starting structure too where the guess goes far. A few collinear magnetic orders are tried wherever a moment survives, and the relaxation keeps the starting symmetry unless such an order lowers it. All this is at 0 K, for perfectly ordered crystals, without zero-point energy, spin–orbit coupling or a Hubbard U. D3 adds an attraction between pairs of atoms, whose strength goes by their elements and their numbers of neighbours. It is used with Becke–Johnson damping and without its three-body term. D4 has one, but its pair terms differ too, since they depend on charges and have other fitted numbers. In the binding between layers, chains or molecules, that difference outweighed the triples in about half of 38 crystals that we compared. For some elements the pairs' strength can change abruptly with the number of neighbours, which put steps of up to 75 meV per atom in the energies of their measured crystals as we scaled the cells. Such steps turned up with Cr, Mn, Fe, Co, Ni, Ge, Mo, Tc, Ru, Pd, In, Sn, W, Re, Tl and Pb, though seldom with some of them.", "caveats": ["In our tests, without D3, r²SCAN made most magnetic metals' net moments too large, a few by over half. A weak moment can be several times too large, and even a large one may not be real.", "r²SCAN puts the magnetic metals Cr, Fe and Co too low in energy beside many of their compounds, so one that has been made can seem unstable, most of all where that element is among its competing phases. In our tests, the formation energies of CoSb, Co₂P, Zr₂Co, HfCo₂, FeGe, FeSi and Cr₃Si lay about 0.1 to 0.2 eV per atom above measured ones, but those of Pt's alloys with Cr or Fe (CrPt₃, FePt, FePt₃ and Fe₃Pt) lay about as far below."]}, "notes": ["r²SCAN puts the magnetic metals Cr, Fe and Co too low in energy beside many of their compounds, so one that has been made can seem unstable, most of all where that element is among its competing phases. In our tests, the formation energies of CoSb, Co₂P, Zr₂Co, HfCo₂, FeGe, FeSi and Cr₃Si lay about 0.1 to 0.2 eV per atom above measured ones, but those of Pt's alloys with Cr or Fe (CrPt₃, FePt, FePt₃ and Fe₃Pt) lay about as far below.", "In our tests, without D3, r²SCAN made most magnetic metals' net moments too large, a few by over half. A weak moment can be several times too large, and even a large one may not be real.", "The dispersion term of r²SCAN+D3 can change abruptly with an atom's number of neighbours. As we scaled measured crystals' cells, this put steps of up to 43 meV per atom in the energies of some with Fe, and of up to 15 meV per atom in the energies of some with Co. We didn't check this crystal or its elements' references for such a step. One could make its cell and energy wrong."], "values": {"volume_Å3_per_atom": 10.83, "density_g_per_cm3": 7.73, "formation_energy_eV_per_atom": -0.447, "band_gap_eV": 0.0, "magnetic_order": "ferromagnetic", "net_spin_moment_μB_per_formula_unit": 5.97, "largest_atomic_spin_moment_μB": 3.09}, "structure": {"cell": {"a": 5.576}, "sites": [["Co", "8c", 0.25, 0.25, 0.25], ["Fe", "4a", 0, 0, 0], ["Si", "4b", 0.5, 0.5, 0.5]], "relaxed_in": "r²SCAN+D3", "starting_structure": "a calculated one from the Materials Project", "before_relaxation": {"space_group": "Fm-3m", "cell": {"a": 5.599}, "sites": [["Co", "8c", 0.25, 0.25, 0.25], ["Fe", "4a", 0, 0, 0], ["Si", "4b", 0.5, 0.5, 0.5]]}}, "notes_on_the_results": {"notes": ["Relaxed Co₂FeSi: space group Fm-3m, 4 atoms in the primitive cell, 10.83 Å³ per atom, 7.73 g/cm³", "Neighbours: Co has 4 Si at 2.41 Å, 4 Fe at 2.41 Å and 6 Co at 2.79 Å. Fe has 8 Co at 2.41 Å and 6 Si at 2.79 Å. Si has 8 Co at 2.41 Å and 6 Fe at 2.79 Å. The shortest Fe–Fe distance is 3.94 Å and Si–Si 3.94 Å.", "Formation energy: −0.447 eV per atom, from ferromagnetic fcc Co (space group Fm-3m; r²SCAN+D3 puts this form 24 meV per atom lower than hcp Co), ferromagnetic bcc Fe (space group Im-3m) and Si (space group Fd-3m).", "Magnetism: ferromagnetic, with a net moment of 5.97 μB per formula unit (μ₀M = 1.606 T). The moments within atomic spheres, whose radii are about 0.4 of each atom's shortest bond and so grow with it, are Co 1.53, Fe 3.09 μB.", "This is the lowest state found from nine collinear starts. On the structure relaxed from parallel spins, rougher runs with fewer k-points give the states these energies in meV per Co or Fe atom, by the share of pairs that are opposed: parallel, 0; 1/4 of Co–Fe at 2.41 Å and 1/3 of Co–Co at 2.79 Å, +160; 1/4 of Co–Fe at 2.41 Å and half of Co–Co at 2.79 Å, +189. With each relaxed and with the full k-points, the best other state of short period lies 182 meV per Co or Fe atom higher. An order that turns over less often, as with two layers up and two down, or unevenly, as with one spin in four, lies closer to parallel spins, at +152 meV per Co or Fe atom with the full k-points, but isn't counted as the best other state. The list leaves out further states, from +272 up.", "Band gap (r²SCAN+D3): none, so it is a metal. The density of states at the Fermi level, averaged over about 0.1 eV, is 0.17 per eV per atom. Its spin polarisation is 62%, in favour of the majority spin. It isn't a half-metal: the minority spin has a gap of 0.68 eV, but the Fermi level lies 0.19 eV above it."]}, "run_times": {"this_calculation": ["r²SCAN+D3 single point, 7 runs: from 4 s (4 atoms, 6×6×6 k-mesh, spin-polarised) to 14 s (8 atoms, 512 k-points, spin-polarised, light settings) on 4 vCPUs (AMD EPYC), summing to 56 s.", "r²SCAN+D3 single point, 3 runs (spin-polarised): from 5 s (8 atoms, 1,323 k-points) to 26 s (16 atoms, 500 k-points) on 16 vCPUs, summing to 43 s.", "r²SCAN+D3 relaxation (4 atoms, 1,024 k-points, spin-polarised, 5 steps): 10 s on 4 vCPUs (AMD EPYC).", "r²SCAN+D3 relaxation, 4 runs (spin-polarised): from 6 s (8 atoms, 500 k-points, 6 steps) to 15 s (4 atoms, 17×17×17 k-mesh, 5 steps) on 16 vCPUs (AMD EPYC), summing to 43 s.", "r²SCAN+D3 single point, 3 runs (spin-polarised, light settings): from 42 s (4 atoms, 9×9×9 k-mesh) to 2.2 min (8 atoms, 512 k-points) on 4 vCPUs (AMD EPYC), summing to 3.6 min.", "r²SCAN+D3 single point with band energies, 3 runs (4 atoms, 17×17×17 k-mesh, spin-polarised): from 11 s (bands at 12 k-points) to 12 s (bands at 177 k-points) on 4 vCPUs (AMD EPYC), summing to 34 s.", "s-dftd3, D3 dispersion energies at several volumes (4 atoms): 1 s on 4 vCPUs (Intel Xeon).", "Together these used 44 vCPU-minutes."]}}